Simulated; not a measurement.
{"formula": "La2MnNbN5", "space_group": "Cmc2_1", "property": "band gap", "method": {"name": "HSE06, without phonons or spin–orbit coupling", "program": "dft", "known_error": "In our tests HSE06 left no gap in two magnets that are measured to have one of about 1 eV or more."}, "notes": ["The calculation keeps the crystal's symmetry, so it could miss a gap that needs orbitals or charges to order, or atoms to pair.", "The remaining notes are on the crystal's structure and ground state.", "r²SCAN can give a metal moments that are too large, or that the real one lacks, and can choose the wrong order."], "caution": "The crystal's structure or ground state is in some doubt; see the notes after the results.", "structure": {"cell": {"a": 3.355, "b": 14.225, "c": 10.406}, "sites": [["La", "4a", 0, 0.1161, 0], ["La", "4a", 0, 0.1315, 0.3674], ["Mn", "4a", 0, 0.4483, 0.2496], ["Nb", "4a", 0, 0.2069, 0.6626], ["N", "4a", 0, 0.0375, 0.6809], ["N", "4a", 0, 0.2969, 0.0355], ["N", "4a", 0, 0.3239, 0.3037], ["N", "4a", 0, 0.3379, 0.6823], ["N", "4a", 0, 0.4983, 0.903]], "relaxed_in": "r²SCAN", "starting_structure": "a calculated one from the Alexandria database"}, "values": {"band_gap_eV": 0.0}, "ground_state": {"method": "r²SCAN", "program": "dft", "energy_above_hull_meV_per_atom": 70, "band_gap_eV": 0.0, "magnetic_order": "antiferromagnetic", "kind_of_order_is_decided_in_this_method": false}, "notes_on_the_results": {"notes": ["The bands touch, cross or nearly do, so any gap is under 0.05 eV.", "The band edges aren't followed once the gap has closed, so how far the bands overlap or have crossed is unknown.", "The remaining notes are on the crystal's structure and ground state.", "The magnetic order is undecided, since the lowest states are too close to rank with confidence.", "The ground state's bands, in r²SCAN, touch or overlap only slightly, and that functional can close a real gap."]}, "run_times": {"this_property": ["HSE06 single point with band energies (18 atoms, 81 k-points, bands at 8 k-points, spin-polarised): 1.8 min on 16 vCPUs (AMD EPYC).", "HSE06 single point with band energies (18 atoms, 81 k-points, bands at 8 k-points, spin-polarised): 1.7 min on 32 vCPUs (Intel Xeon).", "PBEsol+U single point, 6 runs (18 atoms, 10 k-points, spin-polarised): 19 to 25 s each on 4 vCPUs (Intel Xeon), summing to 2.2 min.", "PBEsol+U search for the lowest filling of the orbitals (18 atoms, 10 k-points, spin-polarised, light settings): 29 s on 4 vCPUs (Intel Xeon).", "Together these used 93 vCPU-minutes."]}}